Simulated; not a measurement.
{"formula": "Sc2FePd", "space_group": "P4/mmm", "property": "a calculation that gave no result", "of": {"calculation": "the spins' linear response", "settings": {"transition": "Curie", "functional": "r2SCAN"}}, "method": {"name": "the spins' linear response, for the crystal as relaxed in r²SCAN", "program": "dft"}, "notes": ["The remaining notes are on the crystal's structure and ground state.", "r²SCAN puts the magnetic metals Cr, Fe and Co too low in energy beside many of their compounds, so one that has been made can seem unstable, most of all where that element is among its competing phases.", "r²SCAN can give a metal moments that are too large, or that the real one lacks, and can choose the wrong order."], "structure": {"cell": {"a": 3.227, "c": 6.557}, "sites": [["Sc", "2g", 0, 0, 0.2399], ["Fe", "1c", 0.5, 0.5, 0], ["Pd", "1d", 0.5, 0.5, 0.5]], "relaxed_in": "r²SCAN", "starting_structure": "a calculated one from the Alexandria database"}, "ground_state": {"method": "r²SCAN", "program": "dft", "energy_above_hull_meV_per_atom": 100, "magnetic_order": "ferromagnetic"}, "notes_on_the_results": {"notes": ["The calculation in r²SCAN gave no ordering temperature. The response couldn't be completed, as happens where a moment dies on the finer mesh or the state is unstable, so there are no values."]}, "run_times": {"this_calculation": ["r²SCAN single point (4 atoms, 196 k-points, spin-polarised, light settings): 5 s on 4 vCPUs (AMD EPYC).", "r²SCAN single point with exchange couplings, stopped by an error (4 atoms, 1,800 k-points, spin-polarised): 60 s on 16 vCPUs (AMD EPYC).", "Together these used 16 vCPU-minutes."]}}